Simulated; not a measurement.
{"formula": "Sc6VO12", "space_group": "R-3", "property": "lattice thermal conductivity", "of": {"temperature_K": 300}, "method": {"name": "harmonic phonons by finite displacements in r²SCAN", "program": "Our DFT code for the forces and phonopy 4.13 for the interpolation, with our own scripts for the force constants and sums", "known_error": "In our tests of r²SCAN, 11 of 136 crystals with a measured structure had an imaginary mode, and in 7 crystals whose lowest mode was at 20i to 73i cm⁻¹, VASP's lay within 9 cm⁻¹ of it."}, "notes": ["The electrons are smeared by 0.15 eV, which weakens any anomaly that comes from the Fermi surface.", "The k-points can move a metal's low modes far: in our tests a denser mesh raised one by half in one metal, and made a large imaginary one real in another.", "The spectrum is that of this magnetic state, and weak moments that the real metal lacks could hide an instability.", "Wavevectors q are in the reciprocal axes of the conventional cell. After ≡ comes the shortest equivalent one.", "The remaining notes are on the crystal's structure and ground state.", "Without a U, r²SCAN can turn an insulating oxide or halide with moments into a metal.", "r²SCAN can give a metal moments that are too large, or that the real one lacks, and can choose the wrong order."], "caution": "Some of these results are doubtful; see the notes after them.", "structure": {"cell": {"a": 9.141, "c": 8.687}, "sites": [["Sc", "18f", 0.04, 0.2554, 0.6435], ["V", "3a", 0, 0, 0], ["O", "18f", 0.0281, 0.2186, 0.3966], ["O", "18f", 0.0325, 0.1872, 0.8836]], "relaxed_in": "r²SCAN", "starting_structure": "a calculated one from the Alexandria database"}, "values": {"conductivity_W_per_m_K": null}, "ground_state": {"method": "r²SCAN", "program": "our DFT code", "energy_above_hull_meV_per_atom": 100, "magnetic_order": "ferromagnetic"}, "notes_on_the_results": {"notes": ["No conductivity was calculated, since the Boltzmann equation needs every phonon to be real.", "The imaginary modes weren't calculated again with more k-points, although too few can make one where the bands are steep.", "There are imaginary modes at 4 of the 4 wavevectors that were calculated. The lowest calculated mode is 288i cm⁻¹ at q = (0, 0, 3/2) ≡ (0, 1, 1/2). It has 76% of its kinetic energy on V and 24% on O, and moves the atoms mostly perpendicular to c. V moves furthest. So in r²SCAN the crystal would distort at 0 K, but that functional can invent such a mode in a magnetic metal. In our test it gave a stable ferromagnet (hcp Co) a mode of about 250i cm⁻¹ in two codes, where PBEsol has a real one at 266 cm⁻¹.", "The remaining notes are on the crystal's structure and ground state.", "The ground state's Fermi level lies about 0.2 eV below a gap of about 2.1 eV, with 1 hole between them for every 19 atoms."]}, "run_times": {"this_property": ["Our DFT code, r²SCAN single point, 92 runs (spin-polarised): from 23 s (19 atoms, 6×6×6 k-mesh) to 3.0 min (38 atoms, 108 k-points) on 16 vCPUs (AMD EPYC), summing to 2.6 h.", "phonopy, phonon spectrum and thermal properties from given force constants (19 atoms): 2 s on 4 vCPUs (AMD EPYC).", "phonopy, phonon density of states from given force constants (19 atoms): 2 s on 4 vCPUs (AMD EPYC).", "Together these used 42 vCPU-hours."]}}